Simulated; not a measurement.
{"formula": "MgAg2Zn", "space_group": "P4/mmm", "property": "plasma frequency and Fermi velocity", "method": {"name": "r²SCAN", "program": "The DFT code and BoltzTraP2 26.3.1", "known_error": "In our tests on 28 metals, its plasma frequencies missed the measured ones by 13% in the median and were mostly too high, most of all in the magnets Fe and FeSn, at 1.7 and 2.6 times the measured."}, "notes": ["BoltzTraP2 interpolated the bands from 684 irreducible k-points. The sums over the Fermi surface are at 300 K, without spin–orbit coupling. The plasma frequency is Drude's, unscreened. All electrons are taken to have one mean free path λ, which isn't calculated. Correlations that make electrons heavier are left out."], "caution": "The crystal's structure or ground state is in some doubt; see the notes after the results.", "values": {"plasma_frequency_eV": 8.72, "rms_fermi_velocity_1e5_m_per_s": 13.8, "resistivity_times_mean_free_path_1e-16_ohm_m2": 9.14, "lowest_plasma_frequency_eV": 8.71, "highest_plasma_frequency_eV": 8.73, "resistivity_times_mean_free_path_along_best_axis_1e-16_ohm_m2": 9.04, "resistivity_times_mean_free_path_along_worst_axis_1e-16_ohm_m2": 9.35}, "structure": {"cell": {"a": 4.314, "c": 3.579}, "sites": [["Mg", "1a", 0, 0, 0], ["Ag", "2e", 0, 0.5, 0.5], ["Zn", "1c", 0.5, 0.5, 0]], "relaxed_in": "r²SCAN", "starting_structure": "a calculated one from the Open Quantum Materials Database"}, "ground_state": {"method": "r²SCAN", "program": "dft", "energy_above_hull_meV_per_atom": 21, "magnetic_order": "none"}, "notes_on_the_results": {"notes": ["The plasma frequency is 8.71 eV in the ab plane and 8.73 along c, with a root mean square of 8.72. On their own k-mesh, these sums have 0.25 states per eV and atom at the Fermi level.", "The resistivity times λ is 9.04 × 10⁻¹⁶ Ω m² in the ab plane and 9.35 along c, with a harmonic mean of 9.14.", "The remaining notes are on the crystal's structure and ground state.", "Another structure of this formula, a measured one (COD 1509668) in space group Fm-3m, lies 17 meV per atom below the crystal."]}, "run_times": {"this_property": ["r²SCAN single point with band energies, 5 runs (4 atoms, 686 k-points): from 13 s (bands at 120 k-points) to 22 s (bands at 684 k-points) on 4 vCPUs (Intel Xeon), summing to 89 s.", "BoltzTraP2, band interpolation and Boltzmann transport, 3 runs (4 atoms, 3 bands): from 10 s (120 irreducible k-points) to 11 s (684 irreducible k-points) on 4 vCPUs (AMD EPYC), summing to 31 s.", "Together these used 8.0 vCPU-minutes."]}}